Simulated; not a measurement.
{"formula": "AgCuSn2S4", "space_group": "Fmm2", "property": "Bader charges", "method": {"name": "r²SCAN, with Bader's analysis of the density", "program": "our DFT code", "known_error": "In our tests on over 100 crystals, our DFT code's and VASP's mean charges of an element differed by 0.01 e in the median, and by about 0.3 e at most, in perchlorates, where our DFT code's match a calculation with all the electrons."}, "notes": ["Sites are numbered by element in the order of the structure's list, and are given only where an element's atoms differ by 0.05 e or more.", "A Bader charge is not an oxidation state: in a salt it's usually smaller, and in an alloy it also counts how the atoms share the space.", "Our own script averages the atoms' charges, and gives any maximum of the density on a bond between two like atoms of a non-metal or metalloid to those atoms.", "Electrons between the atoms, as in an electride, count as an atom's unless the density has a maximum there.", "The values leave out spin–orbit coupling."], "values": {"mean_charges_e": {"Ag": 0.43, "Cu": 0.56, "Sn": 1.26, "S": -0.88}, "charges_of_unlike_sites_e": {"S1": -0.91, "S2": -0.84}, "mean_basin_volumes_Å3": {"Ag": 22.0, "Cu": 14.3, "Sn": 21.2, "S": 25.9}}, "structure": {"cell": {"a": 7.88, "b": 9.483, "c": 9.771}, "sites": [["Ag", "4a", 0, 0, 0], ["Cu", "4a", 0, 0, 0.5015], ["Sn", "8b", 0.25, 0.25, 0.2376], ["S", "8c", 0, 0.2283, 0.4042], ["S", "8d", 0.2316, 0, 0.6457]], "relaxed_in": "r²SCAN", "starting_structure": "a calculated one from the Alexandria database"}, "ground_state": {"method": "r²SCAN", "program": "our DFT code", "energy_above_hull_meV_per_atom": 104, "magnetic_order": "none"}, "run_times": {"this_property": ["Our DFT code, r²SCAN single point with Bader charges (8 atoms, 8×8×8 k-mesh): 43 s on 4 vCPUs (Intel Xeon)."]}}